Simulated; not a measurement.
{"material": "amorphous Ta₀.₈Zr₀.₂O₂.₄ on GaN", "family": "amorphous insulators on GaN and silicon carbide", "design": {"channel": "GaN", "host": "Ta", "guest": "Zr", "share": 0.2, "nitrogen": 0}, "what": "one cell of amorphous Ta₀.₈Zr₀.₂O₂.₄", "formula": "Ta24Zr6O72", "method": "Quenched from the melt with the learned potential PET-MAD, which also gave the vibrations, and relaxed with its cell in r²SCAN (our DFT code). The gap with vibrations is from one snapshot, so its difference from the gap at rest is noisy. A gap is at Γ. It passes over one filled level for every 20 anions, and up to as many empty ones that are spread over fewer than ten atoms. The optical permittivity is from r²SCAN in VASP.", "check_against_measurements": {"summary": "Barriers for holes were compared with 18 photoemission values from three groups, mostly of simple oxides on GaN. A change of insulator within one group's values was 0.63 eV off, against 1.03 eV for predicting no change, but among the metal oxides alone it was hardly better than predicting no change. Barriers for electrons failed the same check (1.6 eV off, no better than no change), and oxynitrides, the interface's own dipole and the other properties are unchecked.", "properties": {"barrier for holes": {"bar": "missed, with an error in a change of 0.63 eV, where 0.5 was allowed and predicting no change gives 1.03", "least_change_taken_as_resolved": "0.65 eV"}}, "failed": {"barrier for electrons": "an error in a change of 1.63 eV, against a bar of 0.50 and 1.60 for predicting no change"}}, "known_limit": "Against 12 measured cases on GaN and SiC, ten of this method's conduction edges were within about 0.8 eV, as often high as low. MgO's was about 3 eV too low, and that of an oxide of Al and Ti 1.5 eV too high. So a change in the barrier for electrons between insulators was no better than predicting none.", "caveats": ["By our own rule, a cell is partly crystallised if its cations' strongest Bragg peak is over half a perfect crystal's. Glassy ones have 0.15 to 0.4 of it, and some lie between.", "The hybrid's gaps of these glasses can miss those of real films by about 2 eV either way. Silica's is 9.9 eV against a measured 8.9 (Afanas'ev and Stesmans, 2000), and MgO's barriers on GaN are 2.3 eV for holes and 0.1 for electrons, against a measured 1.2 and 2.8 (Supardan and colleagues, 2019)."], "quench_ps": 13.8, "partly_crystallised": false, "density_g_cm3": 6.563, "optical_permittivity_zz": 4.04, "gap_ev": {"r2scan": 3.932, "hse06": 4.988, "dielectric_dependent_pbe0": 5.733, "dielectric_dependent_pbe0_with_vibrations": 5.584}, "cations": {"Ta": {"anions_around": 5.583, "median_bond_angstrom": 1.957}, "Zr": {"anions_around": 6.5, "median_bond_angstrom": 2.141}}, "largest_force_left_ev_angstrom": 0.044, "structure_from_learned_potential": {"lattice_angstrom": [[11.525, 0.0, 0.0], [0.0, 11.525, 0.0], [0.0, 0.0, 11.525]], "sites_fractional": [["O", 0.0547, 0.9302, 0.893], ["O", 0.9388, 0.1522, 0.8933], ["O", 0.8258, 0.0319, 0.2736], ["O", 0.3074, 0.9476, 0.6093], ["Ta", 0.7843, 0.6562, 0.7647], ["Zr", 0.2089, 0.9588, 0.0104], ["O", 0.0818, 0.586, 0.5959], ["Ta", 0.1597, 0.6583, 0.1243], ["O", 0.8173, 0.876, 0.083], ["O", 0.9474, 0.7009, 0.7501], ["Ta", 0.024, 0.3787, 0.2129], ["O", 0.8398, 0.7004, 0.9257], ["O", 0.1186, 0.495, 0.1152], ["O", 0.5631, 0.7323, 0.0296], ["O", 0.6822, 0.1243, 0.7756], ["Ta", 0.1099, 0.4303, 0.9394], ["Ta", 0.9961, 0.0315, 0.7639], ["Ta", 0.8284, 0.7372, 0.3858], ["O", 0.4027, 0.3163, 0.1559], ["Ta", 0.4607, 0.2057, 0.2573], ["O", 0.1442, 0.7883, 0.4849], ["O", 0.8479, 0.365, 0.1453], ["O", 0.7353, 0.3053, 0.9123], ["Ta", 0.9237, 0.9299, 0.1888], ["O", 0.5614, 0.3697, 0.719], ["O", 0.5019, 0.9471, 0.7168], ["O", 0.7762, 0.5664, 0.6268], ["O", 0.2942, 0.9366, 0.8552], ["O", 0.3859, 0.7896, 0.3492], ["O", 0.7002, 0.5422, 0.8454], ["O", 0.188, 0.7816, 0.0058], ["O", 0.5785, 0.9307, 0.2441], ["O", 0.7891, 0.6873, 0.2227], ["Ta", 0.7653, 0.4476, 0.5127], ["O", 0.6823, 0.7766, 0.7447], ["O", 0.0457, 0.2985, 0.0607], ["O", 0.4944, 0.9886, 0.4454], ["O", 0.3436, 0.9028, 0.1234], ["O", 0.7428, 0.378, 0.3381], ["O", 0.3259, 0.6251, 0.0791], ["O", 0.3493, 0.3816, 0.6346], ["Ta", 0.2361, 0.2564, 0.7033], ["Ta", 0.7492, 0.1586, 0.6169], ["Ta", 0.1008, 0.4542, 0.4933], ["O", 0.1367, 0.3244, 0.5732], ["O", 0.2628, 0.125, 0.035], ["O", 0.1871, 0.6964, 0.2734], ["Zr", 0.7342, 0.7192, 0.0601], ["O", 0.3463, 0.7266, 0.5876], ["Ta", 0.4388, 0.6502, 0.9696], ["Zr", 0.0288, 0.7501, 0.9127], ["O", 0.3618, 0.0791, 0.2849], ["O", 0.6321, 0.9697, 0.9253], ["O", 0.6178, 0.1625, 0.287], ["O", 0.9443, 0.5225, 0.2558], ["O", 0.3331, 0.2247, 0.831], ["O", 0.1139, 0.5895, 0.9121], ["O", 0.5224, 0.2757, 0.9359], ["Ta", 0.3607, 0.2466, 0.999], ["Ta", 0.6067, 0.404, 0.8616], ["O", 0.1677, 0.7665, 0.7455], ["O", 0.4026, 0.7216, 0.8304], ["O", 0.1263, 0.3956, 0.3359], ["Ta", 0.0491, 0.7494, 0.6154], ["O", 0.0225, 0.9145, 0.6526], ["O", 0.501, 0.1317, 0.088], ["O", 0.5939, 0.4332, 0.5089], ["O", 0.8388, 0.9483, 0.7928], ["Ta", 0.4214, 0.9235, 0.2613], ["O", 0.4394, 0.2876, 0.3993], ["O", 0.1518, 0.3695, 0.7953], ["O", 0.0057, 0.7152, 0.0871], ["O", 0.7537, 0.5837, 0.3957], ["O", 0.7015, 0.5396, 0.0979], ["O", 0.9077, 0.7341, 0.5259], ["O", 0.7659, 0.1544, 0.4475], ["Zr", 0.7978, 0.2168, 0.2635], ["O", 0.8998, 0.125, 0.6595], ["O", 0.2616, 0.3735, 0.989], ["Ta", 0.7829, 0.5081, 0.2339], ["O", 0.9675, 0.2385, 0.2814], ["Zr", 0.6351, 0.1367, 0.9776], ["O", 0.1299, 0.1273, 0.7328], ["O", 0.345, 0.1705, 0.5954], ["O", 0.7688, 0.3235, 0.6185], ["O", 0.6934, 0.9956, 0.5891], ["O", 0.7767, 0.1663, 0.083], ["Ta", 0.276, 0.7036, 0.4432], ["Ta", 0.8884, 0.2729, 0.9813], ["Zr", 0.6676, 0.0093, 0.3951], ["Ta", 0.4431, 0.0371, 0.5926], ["O", 0.9329, 0.4407, 0.4829], ["Ta", 0.6795, 0.9505, 0.7694], ["O", 0.0619, 0.9798, 0.1261], ["O", 0.9493, 0.8231, 0.3085], ["O", 0.2453, 0.5455, 0.4497], ["O", 0.488, 0.5031, 0.9303], ["O", 0.9434, 0.4094, 0.9058], ["Ta", 0.3174, 0.8327, 0.7331], ["O", 0.7167, 0.8416, 0.4117], ["Ta", 0.4792, 0.3261, 0.5592], ["O", 0.5607, 0.1792, 0.5851]]}, "structure_after_r2scan": {"lattice_angstrom": [[11.466, -0.183, 0.106], [-0.183, 11.603, -0.205], [0.106, -0.205, 11.497]], "sites_fractional": [["O", 0.0558, 0.9393, 0.888], ["O", 0.9379, 0.1559, 0.8881], ["O", 0.8258, 0.0177, 0.2608], ["O", 0.3098, 0.9548, 0.6114], ["Ta", 0.7852, 0.6551, 0.7692], ["Zr", 0.2124, 0.9676, 0.013], ["O", 0.0889, 0.5929, 0.5924], ["Ta", 0.1517, 0.6712, 0.1215], ["O", 0.8028, 0.8569, 0.0798], ["O", 0.9459, 0.7134, 0.7472], ["Ta", 0.0219, 0.3825, 0.2134], ["O", 0.8507, 0.6872, 0.9288], ["O", 0.1007, 0.5108, 0.112], ["O", 0.562, 0.7205, 0.0287], ["O", 0.6819, 0.1196, 0.7722], ["Ta", 0.1006, 0.4414, 0.9374], ["Ta", 0.9985, 0.0359, 0.7619], ["Ta", 0.8262, 0.7303, 0.3866], ["O", 0.4062, 0.3115, 0.1613], ["Ta", 0.4668, 0.2009, 0.2574], ["O", 0.1492, 0.7935, 0.4812], ["O", 0.8451, 0.3586, 0.1471], ["O", 0.7309, 0.3049, 0.9176], ["Ta", 0.9244, 0.906, 0.1767], ["O", 0.5653, 0.3596, 0.7296], ["O", 0.4979, 0.9369, 0.714], ["O", 0.7842, 0.5568, 0.6366], ["O", 0.2976, 0.9467, 0.8566], ["O", 0.3875, 0.7869, 0.3386], ["O", 0.6903, 0.55, 0.8588], ["O", 0.1838, 0.7923, 0.0008], ["O", 0.5811, 0.9232, 0.239], ["O", 0.7859, 0.6721, 0.2232], ["Ta", 0.7727, 0.441, 0.5143], ["O", 0.6845, 0.7717, 0.7463], ["O", 0.0428, 0.3062, 0.0555], ["O", 0.4929, 0.9821, 0.4408], ["O", 0.3425, 0.9098, 0.1221], ["O", 0.7489, 0.3654, 0.3466], ["O", 0.3152, 0.6366, 0.0719], ["O", 0.3552, 0.3859, 0.6359], ["Ta", 0.2397, 0.2651, 0.7012], ["Ta", 0.753, 0.1529, 0.6141], ["Ta", 0.1096, 0.4579, 0.4926], ["O", 0.1445, 0.3306, 0.5706], ["O", 0.2616, 0.1383, 0.0383], ["O", 0.182, 0.7003, 0.2716], ["Zr", 0.7307, 0.6942, 0.0586], ["O", 0.3517, 0.7364, 0.5826], ["Ta", 0.4323, 0.6491, 0.9618], ["Zr", 0.0294, 0.7613, 0.9069], ["O", 0.3642, 0.0783, 0.2907], ["O", 0.6232, 0.9687, 0.92], ["O", 0.6217, 0.1569, 0.2977], ["O", 0.9379, 0.5192, 0.2632], ["O", 0.3275, 0.2432, 0.8344], ["O", 0.1038, 0.6004, 0.9146], ["O", 0.5172, 0.276, 0.9505], ["Ta", 0.3484, 0.2688, 0.0026], ["Ta", 0.6036, 0.4036, 0.8725], ["O", 0.1687, 0.7752, 0.7422], ["O", 0.4003, 0.7273, 0.8288], ["O", 0.13, 0.4041, 0.3296], ["Ta", 0.0514, 0.7561, 0.611], ["O", 0.0254, 0.9186, 0.6474], ["O", 0.5176, 0.1235, 0.1036], ["O", 0.6008, 0.4319, 0.5207], ["O", 0.8377, 0.9501, 0.7908], ["Ta", 0.4237, 0.9239, 0.2598], ["O", 0.4471, 0.2882, 0.4027], ["O", 0.1537, 0.3795, 0.7958], ["O", 0.001, 0.7461, 0.0966], ["O", 0.751, 0.5742, 0.4013], ["O", 0.6902, 0.5181, 0.104], ["O", 0.9087, 0.7303, 0.5243], ["O", 0.777, 0.137, 0.4447], ["Zr", 0.8025, 0.2, 0.2628], ["O", 0.9016, 0.1198, 0.656], ["O", 0.2516, 0.3911, 0.9984], ["Ta", 0.7757, 0.4952, 0.2392], ["O", 0.9699, 0.2409, 0.2785], ["Zr", 0.6319, 0.1353, 0.977], ["O", 0.1308, 0.1358, 0.7287], ["O", 0.3574, 0.1721, 0.6052], ["O", 0.7754, 0.3157, 0.6136], ["O", 0.6825, 0.9903, 0.5865], ["O", 0.7779, 0.1609, 0.0779], ["Ta", 0.2804, 0.7074, 0.4405], ["Ta", 0.8845, 0.2736, 0.9813], ["Zr", 0.6708, 0.9967, 0.3894], ["Ta", 0.4536, 0.0359, 0.5929], ["O", 0.9411, 0.4409, 0.4839], ["Ta", 0.6788, 0.946, 0.7672], ["O", 0.0581, 0.9805, 0.1222], ["O", 0.9438, 0.8227, 0.3128], ["O", 0.2552, 0.5489, 0.4429], ["O", 0.4716, 0.4977, 0.9256], ["O", 0.9369, 0.4125, 0.9063], ["Ta", 0.3245, 0.8416, 0.7328], ["O", 0.7122, 0.8306, 0.4132], ["Ta", 0.4846, 0.3221, 0.5624], ["O", 0.569, 0.1774, 0.5796]]}, "run_times": ["r²SCAN and HSE06 on the channel's crystal in our DFT code (4 atoms): 11 s on 16 vCPUs (Intel Xeon).", "melt, quench and vibrations of the glass with PET-MAD, 6 runs (102 atoms): 1,715 to 2,335 s each on 4 vCPUs (AMD EPYC).", "r²SCAN relaxation of the glass in our DFT code, 6 runs (102 atoms): 155 to 706 s each on 16 vCPUs (AMD EPYC, Intel Xeon).", "levels of the glass in our DFT code, once with HSE06 and twice with dielectric-dependent PBE0, 6 runs (102 atoms): 249 to 494 s each on 16 vCPUs (AMD EPYC, Intel Xeon).", "melt and quench of the insulator on the channel with PET-MAD, 10 runs (279 atoms): 646 to 1,707 s each on 16 vCPUs (AMD EPYC, Intel Xeon).", "r²SCAN relaxation of the stack in our DFT code, 10 runs (369 atoms): 388 to 2,560 s each on 16 vCPUs (AMD EPYC, Intel Xeon)."]}